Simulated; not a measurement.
{"formula": "Bi2Ru2O7", "space_group": "Fd-3m", "property": "phonon spectrum", "method": {"name": "harmonic phonons by finite displacements in r²SCAN", "program": "Our DFT code for the forces and phonopy 4.13 for the interpolation, with our own scripts for the force constants and sums", "known_error": "In our tests of r²SCAN, 11 of 136 crystals with a measured structure had an imaginary mode, and in 7 crystals whose lowest mode was at 20i to 73i cm⁻¹, VASP's lay within 9 cm⁻¹ of it."}, "notes": ["The force constants are from frozen waves at 4 distinct wavevectors, on a superlattice that is at least 14 Å across.", "Its magnetic state has less symmetry than its space group, as has any distortion that comes with it, which can split modes, and where it makes two kinds of one named point, the softer is listed.", "The electrons are smeared by 0.15 eV, which weakens any anomaly that comes from the Fermi surface.", "The zone's boundary is listed only where a wave doubles the cell.", "The k-points can move a metal's low modes far: in our tests a denser mesh raised one by half in one metal, and made a large imaginary one real in another.", "The spectrum is that of this magnetic state, and weak moments that the real metal lacks could hide an instability.", "The dispersion's lines are in the reciprocal axes of the conventional cell, and run from Γ up to the wave that doubles the primitive cell. A point with * is interpolated, which is least sure for the lowest branches, and can make a real mode imaginary. The moments make some equivalent directions unlike. Each line is only one of those, and its indices don't say which.", "A negative frequency is an imaginary one.", "The vibrations are calculated without spin–orbit coupling, which can shift them with such heavy atoms.", "The remaining notes are on the crystal's structure and ground state.", "Without a U, r²SCAN can turn an insulating oxide or halide with moments into a metal.", "The magnetic orders were compared without spin–orbit coupling, which is strong on Ru, and can change which is lowest.", "r²SCAN can give a metal moments that are too large, or that the real one lacks, and can choose the wrong order."], "caution": "Some of these results are doubtful; see the notes after them.", "values": {"has_imaginary_modes": true, "most_imaginary_frequency_cm-1": -57, "most_imaginary_at": "L", "highest_frequency_cm-1": 664, "optical_frequencies_at_gamma_cm-1": [-48, -48, -46, 33, 33, 44, 62, 65, 102, 102, 104, 172, 181, 181, 190, 200, 215, 216, 220, 220, 237, 238, 238, 239, 239, 243, 253, 263, 276, 276, 281, 281, 291, 313, 322, 344, 346, 346, 346, 347, 356, 356, 372, 402, 402, 404, 424, 439, 508, 508, 509, 539, 547, 547, 563, 571, 571, 580, 591, 591, 649, 649, 664], "frequencies_at_zone_boundary_cm-1": {"L": [-57, -23, -5, 38, 41, 60, 64, 75, 96, 99, 100, 101, 133, 134, 135, 164, 179, 190, 192, 193, 204, 210, 213, 216, 219, 221, 230, 243, 248, 257, 277, 287, 291, 294, 298, 307, 326, 333, 336, 337, 339, 341, 358, 364, 375, 380, 400, 420, 421, 428, 479, 483, 506, 507, 515, 540, 545, 552, 570, 579, 583, 586, 589, 619, 639, 647], "X": [-41, -41, -30, -30, 45, 45, 79, 79, 86, 86, 122, 122, 131, 131, 150, 150, 168, 168, 185, 185, 194, 194, 205, 205, 251, 251, 253, 253, 256, 256, 259, 259, 269, 269, 313, 313, 319, 319, 341, 341, 364, 364, 365, 365, 399, 399, 414, 414, 415, 415, 499, 499, 499, 499, 518, 518, 534, 534, 576, 576, 593, 593, 594, 594, 639, 639]}, "dispersion_cm-1": {"(ζ, 0, 0)": {"ζ = 0": [-48, -48, -46, 0, 0, 0, 33, 33, 44, 62, 65, 102, 102, 104, 172, 181, 181, 190, 200, 215, 216, 220, 220, 237, 238, 238, 239, 239, 243, 253, 263, 276, 276, 281, 281, 291, 313, 322, 344, 346, 346, 346, 347, 356, 356, 372, 402, 402, 404, 424, 439, 508, 508, 509, 539, 547, 547, 563, 571, 571, 580, 591, 591, 649, 649, 664], "ζ = 1/2*": [-45, -44, -44, 34, 34, 50, 62, 65, 65, 74, 101, 101, 109, 125, 166, 166, 170, 170, 196, 204, 208, 208, 213, 213, 240, 243, 243, 247, 249, 252, 272, 272, 285, 288, 302, 302, 310, 326, 329, 341, 346, 351, 351, 362, 362, 386, 408, 408, 417, 426, 470, 504, 504, 507, 531, 531, 547, 550, 559, 572, 572, 594, 594, 644, 645, 645], "ζ = 1": [-41, -41, -30, -30, 45, 45, 79, 79, 86, 86, 122, 122, 131, 131, 150, 150, 168, 168, 185, 185, 194, 194, 205, 205, 251, 251, 253, 253, 256, 256, 259, 259, 269, 269, 313, 313, 319, 319, 341, 341, 364, 364, 365, 365, 399, 399, 414, 414, 415, 415, 499, 499, 499, 499, 518, 518, 534, 534, 576, 576, 593, 593, 594, 594, 639, 639]}, "(ζ, ζ, 0)": {"ζ = 0": [-48, -48, -46, 0, 0, 0, 33, 33, 44, 62, 65, 102, 102, 104, 172, 181, 181, 190, 200, 215, 216, 220, 220, 237, 238, 238, 239, 239, 243, 253, 263, 276, 276, 281, 281, 291, 313, 322, 344, 346, 346, 346, 347, 356, 356, 372, 402, 402, 404, 424, 439, 508, 508, 509, 539, 547, 547, 563, 571, 571, 580, 591, 591, 649, 649, 664], "ζ = 1/3*": [-49, -42, -30, 29, 33, 58, 61, 68, 68, 70, 100, 102, 103, 123, 161, 167, 179, 182, 194, 202, 208, 218, 221, 225, 231, 233, 242, 245, 249, 267, 269, 271, 280, 291, 296, 300, 306, 315, 326, 340, 348, 350, 358, 361, 365, 373, 404, 411, 416, 425, 462, 500, 507, 508, 533, 537, 542, 559, 569, 573, 578, 590, 592, 635, 644, 653], "ζ = 1/2*": [-48, -34, 17, 32, 35, 60, 69, 73, 89, 95, 98, 109, 129, 142, 145, 165, 169, 170, 189, 194, 209, 214, 218, 223, 232, 234, 243, 245, 252, 254, 261, 271, 279, 295, 304, 311, 320, 329, 330, 332, 340, 348, 360, 361, 379, 382, 404, 410, 419, 425, 475, 489, 507, 508, 525, 530, 547, 554, 569, 576, 579, 589, 594, 619, 639, 645], "ζ = 1": [-38, -38, 41, 41, 48, 48, 77, 77, 86, 86, 118, 118, 131, 131, 165, 165, 174, 174, 185, 185, 193, 193, 202, 202, 244, 244, 251, 251, 260, 260, 260, 260, 268, 268, 301, 301, 323, 323, 351, 351, 358, 358, 369, 369, 389, 389, 404, 404, 407, 407, 492, 492, 500, 500, 529, 529, 569, 569, 570, 570, 580, 580, 594, 594, 637, 637]}, "(ζ, ζ, ζ)": {"ζ = 0": [-48, -48, -46, 0, 0, 0, 33, 33, 44, 62, 65, 102, 102, 104, 172, 181, 181, 190, 200, 215, 216, 220, 220, 237, 238, 238, 239, 239, 243, 253, 263, 276, 276, 281, 281, 291, 313, 322, 344, 346, 346, 346, 347, 356, 356, 372, 402, 402, 404, 424, 439, 508, 508, 509, 539, 547, 547, 563, 571, 571, 580, 591, 591, 649, 649, 664], "ζ = 1/4*": [-52, -37, -35, 28, 31, 59, 59, 64, 64, 68, 97, 100, 102, 121, 162, 165, 181, 188, 196, 204, 217, 217, 219, 224, 226, 226, 243, 245, 249, 263, 274, 281, 284, 289, 290, 292, 309, 316, 334, 335, 344, 351, 356, 360, 367, 368, 404, 414, 415, 424, 458, 502, 507, 508, 531, 539, 545, 560, 569, 575, 580, 589, 590, 636, 644, 655], "ζ = 1/2": [-57, -23, -5, 38, 41, 60, 64, 75, 96, 99, 100, 101, 133, 134, 135, 164, 179, 190, 192, 193, 204, 210, 213, 216, 219, 221, 230, 243, 248, 257, 277, 287, 291, 294, 298, 307, 326, 333, 336, 337, 339, 341, 358, 364, 375, 380, 400, 420, 421, 428, 479, 483, 506, 507, 515, 540, 545, 552, 570, 579, 583, 586, 589, 619, 639, 647]}}, "density_of_states": {"bin_width_cm-1": 40, "percent_of_modes": [3, 6, 5, 5, 7, 10, 10, 6, 9, 5, 6, 1, 6, 5, 8, 3, 2], "percent_imaginary": 3.9}, "mean_frequency_cm-1": null, "zero_point_energy_meV_per_atom": null, "vibrational_entropy_J_per_K_mol_atoms": null, "isochoric_heat_capacity_J_per_K_mol_atoms": null}, "structure": {"origin_choice": 2, "cell": {"a": 10.333}, "sites": [["Bi", "16c", 0, 0, 0], ["Ru", "16d", 0.5, 0.5, 0.5], ["O", "8a", 0.125, 0.125, 0.125], ["O", "48f", 0.4221, 0.125, 0.125]], "relaxed_in": "r²SCAN", "starting_structure": "a calculated one from the Materials Project"}, "ground_state": {"method": "r²SCAN", "program": "our DFT code", "energy_above_hull_meV_per_atom": 8, "magnetic_order": "antiferromagnetic"}, "notes_on_the_results": {"notes": ["The imaginary modes weren't calculated again with more k-points, although too few can make one where the bands are steep.", "There are imaginary modes at 4 of the 4 wavevectors that were calculated. The lowest calculated mode is 57i cm⁻¹ at L. It has 95% of its kinetic energy on Bi, and moves the atoms mostly across the wavevector. Bi moves furthest. So in r²SCAN the crystal would distort at 0 K, but that functional can invent such a mode in a magnetic metal. In our test it gave a stable ferromagnet (hcp Co) a mode of about 250i cm⁻¹ in two codes, where PBEsol has a real one at 266 cm⁻¹.", "The sums over the modes don't count as values, since they need every mode to be real. With every imaginary mode, which is 3.9% of all, taken as a real one of the same size, the sums over the zone give a mean frequency of 306 cm⁻¹, a zero-point energy of 56.9 meV per atom, and at 298 K an entropy of 24.3 and a heat capacity of 20.2 J/(K·mol of atoms). The lowest gap in the spectrum runs from 428 to 439 cm⁻¹.", "It's calculated as a metal, without LO–TO splitting, so if the real crystal has a gap, the top of each band of modes may be too low.", "The forces are those of its calculated antiferromagnetic order at 0 K.", "The remaining notes are on the crystal's structure and ground state.", "One compound that might be among its lowest competing phases, Bi₁₅Ru₁₆O₅₅ (from the Materials Project, space group Cm, with 172 atoms in its primitive cell), went uncalculated, so the energy above the hull may be too low.", "In its magnetic order, a distortion shifts atoms by up to 0.01 Å, which is averaged out in the structure that is given."]}, "run_times": {"this_property": ["Our DFT code, r²SCAN single point, 50 runs (spin-polarised): from 25 s (22 atoms, 6×6×6 k-mesh) to 5.4 min (44 atoms, 108 k-points) on 16 vCPUs (AMD EPYC), summing to 2.8 h.", "phonopy, phonon spectrum and thermal properties from given force constants (22 atoms): 3 s on 4 vCPUs (Intel Xeon).", "phonopy, phonon density of states from given force constants (22 atoms): 2 s on 4 vCPUs (Intel Xeon).", "phonopy, phonon dispersion from given force constants (22 atoms): 1 s on 4 vCPUs (Intel Xeon).", "Together these used 44 vCPU-hours."]}}